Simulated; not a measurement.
{"film": "HfSi", "face": "HfSi(210)", "precursor": "HfCl4", "co_reactants": ["SiH2I2"], "about": "A calculated cycle of thermal atomic layer deposition (ALD), in growth on one face of the film itself, so it says nothing of nucleation on another material. Its values are calculated, and use a measurement only where they say so. The precursor and the process may never have been tried, and volatility wasn't calculated. * marks an adsorbed species, (g) a gas and (s) a solid. Formulas show which atoms are joined, and no multiple bonds.", "caveat": "In rev-vdW-DF2's tests of this slab with Cl, CO and an adatom, a finer k-mesh than the energies' moved an energy of adsorption by up to 0.004 eV (0.2%), a wider cell (where the site was the same) by 0.009 eV (0.5%), and more held layers by 0.07 eV (4.1%), where the percentages are of those energies' mean size.", "series": ["Thermal ALD on HfSi(210) with SiH2I2, in which the metal's precursor changes", "Thermal ALD on HfSi(210) from HfCl4, in which the co-reactant changes", "Thermal ALD from HfCl4 and SiH2I2, in which the film or its face changes"], "conditions": "HfCl4 at 10 Pa for 2 s, then SiH2I2 at 100 Pa for 10 s, each followed by 5 s in vacuum.", "method": {"slab": "The slab was cut from the crystal at rev-vdW-DF2's lattice (a = 6.878, b = 3.778, c = 5.234 Å), and is 6.0 Å thick, with its lowest 42% of atoms held and Si outermost. In rev-vdW-DF2 it had the lowest surface energy of 39 endings of 9 low-index faces that aren't polar, each in its smallest cell, at chemical potentials midway between those of the film's equilibria with its two neighbouring solids.", "dft": "Plane-wave PAW DFT in our DFT code. Each adsorbed fragment and each step was calculated alone on a slab about 11 to 14 Å wide. Learned potentials proposed poses and paths, and rev-vdW-DF2 gave the structures and the adsorbates' harmonic vibrations. r²SCAN+rVV10, optB88-vdW and RPBE are single points on those. optB88-vdW is close kin to rev-vdW-DF2, so their agreement shows little. RPBE has no dispersion, and can leave a molecule unbound on those structures, which acts as a false barrier to its landing, so its kinetics means little for bulky precursors.", "network": "The steps were listed by rule: the loss of each ligand, the scissions of small fragments, chosen transfers of H and of ligands, and the ways to volatile products. A step outside that list may be faster. A metal complex or silane that any of our cycles doses is taken only in the pose in which it lands, even where a step makes it on the face. Some have a form that is lower by 0.2 to about 2 eV, so such a step can be far too slow.", "rates": "Harmonic transition-state theory, on the adsorbates' own modes less a saddle's lowest, with those under 50 cm⁻¹ raised to that, and ideal gases with their full entropy. There's no tunnelling, and equivalent paths count once. Diffusion and a molecule's landing in its adsorbed state are assumed to have no barrier. An atom joins or leaves a solid, with no barrier, as a bare adatom. On a flat face a lone one usually lies well above the solid, so the last ligand may leave more easily at a real step or island. A metal atom can also do so with one of the face's O, as at a kink, and in a further run with one halogen. Either can give etching, which may or may not be real. Where DFT's layers of a compound film's own elements, or of Al or Zn, gather into islands, atoms also pass straight between those and the solids, which can speed etching as well as growth, though a step's values are a lone adatom's. Other atoms first have to leave theirs.", "simulation": "Our own mean-field rate equations, with 15 sites a nm² and nothing fitted to measurements, ran from the clean face for up to 100 cycles. Residues can go on building up for thousands, so even a growth that isn't marked as still changing may later fall, or stop. By-products never return, one with a metal, Si or B but no C or H leaves no faster than its vapour pressure in that functional allows (where it isn't also a reactant, and the calculated solids and 100 Pa of O2 can make it up; RPBE's is often many powers of ten above the others', and can give false etching), and the face keeps its structure. In a cycle, residues stay on top and block the face, and a solid that their chemical potentials favour is only noted. The precursor was also run by itself, on the steps that all its cycles on this face share, and once more with its metal's carbides, nitrides, oxides and phosphides free to grow and one atomic layer of the film within reach. Any carbon of its own can also become graphite, with no barrier, in a third such run, and in no other. In those three its own O, and its N except on a nitride, are crowded as its other fragments are. No other solid has a surface of its own, so the model can miss the growth of an oxide that ends a real window. The cycles ended sooner only where they repeated exactly, or were very slow to integrate. Any others are marked as still changing if their deposit varied by over 5% plus 0.005 atoms a nm² in the last 30, unless they swing. A swing's mean can depend on the time steps. The metal and each calculated compound of the film's two elements can grow, with no barrier to nucleation or to mixing, though a bare metal atom reaches a compound only through its pure solid, and one atomic layer of the earlier film can react in each cycle, or in the whole of a reactant's run by itself. Many windows rest on that depth. Si or B that nothing takes up stays adsorbed, so its dose limits itself by assumption. Bare foreign adatoms that are under 1e-20 a site name no solid, unless the face also holds islands of them, or bare carbon chains.", "crowding": "A fragment's binding weakens as in DFT's layers of it, or of one with the same two or more atoms other than H, and steeply beyond the densest, which a small cell can make too sharp for a large ligand. Any other, and NH3, is raised by the layer's spreading pressure times its van der Waals footprint, and if it's volatile by at most its binding. Any attraction in DFT's layers is left out, unless single atoms gather into islands. A gas with a calculated vapour pressure counts as volatile above 1e-4 Pa, a sharp switch that can itself start or stop the growth. Only this cycle's own layers lend their curves, so another cycle on this face may crowd the same fragment differently. A molecule that may lie on top of the layer takes almost no room, so one that evaporates slowly can pile up past a layer. A metal complex's saddle is raised as its reactants are, and any other by the mean of its two sides. There are no hydrogen bonds between unlike species, so NH3 and H2O are hindered too much. In 5678 of our rev-vdW-DF2 calculations of a fragment or a saddle in a layer of another, made after this rule was chosen, the mean rise was 0.52 eV, and 0.80 eV by this rule, whose mean error was 0.50 eV (77% of the rises' mean size). 40% of those layers were of O, CO, Cl or F, and 75% on pure metals. A full layer can jam, since a step's products need their whole size in it, which can give a false lack of growth. Growth can be very sensitive to those sizes: making one residue 7% smaller cut one cycle's a hundredfold, and giving fragments that differ only in H their own sizes, in place of one, moved some onsets by over 200 K, in several functionals alike. The model also assumes that H crowds only H, that bare metal atoms crowd only each other, that a co-reactant's own O, N, halogen, Si, B, Al or Zn species crowd only each other (but for O beside a halide or oxide precursor), and that all the rest crowd each other. In DFT's layers those groups do crowd each other. The assumption stands in for a real layer's defects and for reactions on top of it, so the groups' amounts can add up to more than a real face holds. One further run has a single group."}, "checks_against_measurements": ["This model missed our pass mark against published processes (70% of each outcome right, and temperatures within 50 K, better than guessing their median and 75% in order). So did an earlier version, whose cases guided its changes. It ran at its own doses, on flat faces, and is fitted to no case, but wasn't built blind to any. Growth counted, self-limited or not, at any temperature that the paper tried, unless one foreign solid stayed favoured. The figures are rev-vdW-DF2's. Its new cases are too few for a pass. Of 6 processes that grew the metal, it grew it in 3, but all of those are just old cases with one more dose. In 6 that grew an oxide or a nitride, it grew no metal, but nothing else either. For 7 precursors, its temperatures of decomposition were a mean 219 K from the published ones (42% of the absolute temperature; +162 K with its sign), or 120 K (23%; +40 K) if their carbon can become graphite, against 85 K for guessing their median. Many of the published ones are only upper bounds, and one is disputed. On the old cases, which are no test of the changes, it grew the metal in 19 of the 24 that did (RPBE in 4, and rev-vdW-DF2 in 2 if every adsorbate crowds every other), and wrongly in 3 of the 11 that didn't. It was off by 78 K (16%; +58 K) in 18 lowest reported temperatures of growth, against 47 K for guessing, and by 267 K (50%; +255 K) in 8 of decomposition, or 126 K (24%; +37 K) with graphite, against 86 K. Temperatures outside 50 to 650 °C count as those ends, and without graphite 9 of the 15 precursors didn't decompose below 650 °C. Most of the processes that grew the metal burn the ligands of Ru, Rh or Ir, and none confirms the model's growth from a chloride, or of a silicide or an aluminide.", "The model also missed our pass mark on published processes for Co, Cu, Ni, Pt, W and four nitrides, with no silicide or aluminide among them. They were listed beforehand, but the model was then changed after runs on closely related cycles, and a few weren't calculated. In rev-vdW-DF2 it grew the metal in 13 of 15 that did (7 if every adsorbate crowds every other, and 4 in RPBE), though two of those were only a Cu precursor's own decomposition. The count stayed at 13 until more of nitrogen's steps were added, which made it 14, but that came after these results had been seen, so the gain is no test. It grew the metal in just 2 of 12 more that had been set aside as poorer tests. It grew a conducting nitride in 2 of 10 that did, and only from 450 °C. Of 28 that gave an oxide, another nitride or nothing, it wrongly grew the conductor in 11 (4 with that crowding), and nothing in 14. With O₂ or O₃ as the only co-reactant, all 12 processes of Co, Cu, Ni and W really gave oxides, but it gave the metal in 7. It was off by a mean 122 K (23% of the absolute temperature; +89 K with its sign) in 11 lowest reported temperatures of growth, most of all on the nitrides, against 79 K for guessing their median. In 11 temperatures of decomposition, many only bounds and none on Cu or Ni, it was off by 264 K (51%; +264 K), or 135 K (26%; +84 K) with graphite, against 66 K. Those figures count as 650 °C the 2 that didn't grow below that, and the 7 that didn't decompose (1 with graphite).", "Against the tabulated enthalpies of 26 whole reactions of 12 precursors (halides, carbonyls and RuO₄), for each molecule of precursor, the mean absolute error was 1.57 eV (47% of the mean size) in rev-vdW-DF2, 1.59 (47%) in r²SCAN+rVV10, 1.94 (57%) in optB88-vdW and 1.76 (52%) in RPBE. Every one was too far uphill in every method, so the methods' spread doesn't show this error. VASP repeated three of them in all but RPBE, and was a further 0.05 to 0.36 eV uphill (2% to 13% of the error). In rev-vdW-DF2, 93 differences between them of over 0.3 eV (5.1 on average) were 15% off, and 95% had the right sign. So rev-vdW-DF2 missed our pass mark (0.5 eV and 15%). For 3 that burn two precursors' ligands, the mean absolute error was 5.53 eV (8.9% of the mean size) in rev-vdW-DF2, 4.46 (7.1%) in r²SCAN+rVV10, 5.67 (9.1%) in optB88-vdW and 4.88 (7.8%) in RPBE. So rev-vdW-DF2 missed our pass mark (the same).", "Against 15 barriers of small molecules on Ru, Rh, Ir and NiAl, derived from measurements (three are those of functionals that match molecular beams, one of them RPBE), the mean absolute error was 0.41 eV (46% of the mean size) in rev-vdW-DF2, 0.50 (55%) in r²SCAN+rVV10, 0.35 (39%) in optB88-vdW and 0.16 (18%) in RPBE. On average rev-vdW-DF2 put the 7 from the gas 0.56 eV (77%) too low, the 5 splittings on the surface 0.29 eV (31%) too low and the 3 recombinations 0.28 eV (22%) too high. In rev-vdW-DF2, 29 differences between them of over 0.2 eV (0.87 on average) were 58% off, and 86% had the right sign. So rev-vdW-DF2 missed our pass mark (0.2 eV and 25%, with differences under 50% off and 85% right in sign). RPBE met it. Trends between faces are barely tested. No measured case had a halogen, a precursor or a large ligand, or was on Mo or a silicide.", "Against 9 binding energies of H, O and small molecules on Ru, Rh and Ir, derived from measurements, the mean absolute error was 0.33 eV (29% of the mean size) in rev-vdW-DF2, 0.49 (43%) in r²SCAN+rVV10, 0.33 (29%) in optB88-vdW and 0.29 (25%) in RPBE. In rev-vdW-DF2, all of them were too strong. RPBE's error is mostly that of NH₃ and two alkanes, which it binds too weakly or not at all. In rev-vdW-DF2, 7 differences between them of over 0.2 eV (0.61 on average) were 25% off, and 100% had the right sign. So rev-vdW-DF2 missed our pass mark (0.2 eV and 25%, with differences under 50% off and 85% right in sign). Trends between faces are barely tested. No measured case had a halogen, a precursor or a large ligand, or was on Mo or a compound."], "this_network": {"fragments": 48, "steps": {"with a saddle": 56, "with no saddle on their lowest proposed path": 4, "with an estimated top": 4, "dropped, since a fragment of theirs falls apart by itself": 3, "left out for want of a value": 1}, "layers": 8, "left_out": ["SiCl* + H* → HCl* + Si*"]}, "how_steps_are_given": "Each functional's list is the reaction energy and the barrier (electronic, in eV), and log10 of the rate constant per second at 200, 300 and 400 °C. All are for the bare face, and count from reactants that lie apart, so crowding changes them. A rate is the constant times each reactant's coverage, and a landing's is for one site at its dose's pressure. The bonds and the prefactor are rev-vdW-DF2's, and the prefactor goes with the electronic barrier at 300 °C. The lists of fastest steps rank only scissions, chosen transfers and desorption, and not additions or most other reverse steps, which may be faster.", "cycle": {"simulation": "rev-vdW-DF2's at 400 °C", "outcome": "no growth of HfSi", "route": "A closed route for one unit of film, which doesn't run at any useful rate. It's pieced together from the commonest steps in any of that simulation's cycles, with a preference for taking up a co-reactant and for ordinary by-products.", "net": {"reaction": "HfCl4(g) + 6 SiH2I2(g) → HfSi(s) + 3 SiI4(g) + 2 SiCl2(g) + 6 H2(g)", "electronic energy, and free energy at 200, 300 and 400 °C with each gas at 1 bar, in eV": {"rev-vdW-DF2": [3.35, 1.33, 0.96, 0.59], "r²SCAN+rVV10": [4.24, 2.22, 1.85], "optB88-vdW": [3.67, 1.65, 1.29, 0.91], "RPBE": [4.2, 2.19, 1.82, 1.44]}}, "doses": [{"dose": "HfCl4", "sum": "HfCl4(g) + 3 Cl* + 2 Si* → HfCl3* + 2 SiCl2(g)", "steps": [{"step": "HfCl4(g) → HfCl4*", "rev-vdW-DF2": [-2.69, 0.0, 3.7, 3.6, 3.6], "r²SCAN+rVV10": [-2.87, 0.0, 3.7, 3.6, 3.6], "optB88-vdW": [-2.71, 0.0, 3.7, 3.6, 3.6], "RPBE": [-1.09, 0.0, 3.7, 3.6, 3.6]}, {"step": "HfCl4* → HfCl3* + Cl*", "rev-vdW-DF2": [0.08, 0.4, 8.4, 9.2, 9.7], "r²SCAN+rVV10": [0.07, 0.42, 8.2, 9.0, 9.5], "optB88-vdW": [0.05, 0.38, 8.7, 9.4, 9.8], "RPBE": [-0.21, 0.44, 8.0, 8.8, 9.4], "bonds_at_the_saddle": "Hf–Cl 3.12 Å", "log10_prefactor": 12.7}, {"step": "Cl* + Si* → SiCl*", "times": "2", "rev-vdW-DF2": [0.46, 0.61, 5.9, 7.1, 7.8], "r²SCAN+rVV10": [0.58, 0.75, 4.4, 5.8, 6.8], "optB88-vdW": [0.44, 0.62, 5.8, 6.9, 7.7], "RPBE": [0.55, 0.74, 4.5, 5.9, 6.8], "bonds_at_the_saddle": "Si–Cl 2.59 Å", "log10_prefactor": 12.4}, {"step": "SiCl* + Cl* → SiCl2*", "times": "2", "rev-vdW-DF2": [0.29, 0.39, 8.6, 9.3, 9.8], "r²SCAN+rVV10": [0.3, 0.48, 7.7, 8.5, 9.2], "optB88-vdW": [0.36, 0.42, 8.2, 9.0, 9.5], "RPBE": [0.42, 0.53, 7.1, 8.1, 8.8], "bonds_at_the_saddle": "Si–Cl 2.88 Å", "log10_prefactor": 12.7}, {"step": "SiCl2* → SiCl2(g)", "times": "2", "rev-vdW-DF2": [2.66, 2.66, -10.6, -5.8, -2.5], "r²SCAN+rVV10": [2.86, 2.86, -12.6, -7.5, -4.0], "optB88-vdW": [2.62, 2.62, -10.1, -5.4, -2.2], "RPBE": [1.68, 1.68, -0.1, 2.8, 4.8], "log10_prefactor": 17.6}]}, {"dose": "SiH2I2", "sum": "HfCl3* + 6 SiH2I2(g) → HfSi(s) + 3 SiI4(g) + 6 H2(g) + 3 Cl* + 2 Si*", "steps": [{"step": "HfCl3* → HfCl2* + Cl*", "rev-vdW-DF2": [0.56, 0.81, 3.7, 5.1, 6.2], "r²SCAN+rVV10": [0.69, 0.95, 2.1, 3.9, 5.1], "optB88-vdW": [0.57, 0.85, 3.2, 4.8, 5.9], "RPBE": [0.62, 1.06, 1.0, 3.0, 4.4], "bonds_at_the_saddle": "Hf–Cl 3.42 Å", "log10_prefactor": 12.3}, {"step": "SiH2I2(g) → SiH2I2*", "times": "6", "rev-vdW-DF2": [-2.4, 0.0, 4.7, 4.6, 4.6], "r²SCAN+rVV10": [-2.38, 0.0, 4.7, 4.6, 4.6], "optB88-vdW": [-2.47, 0.0, 4.7, 4.6, 4.6], "RPBE": [-1.2, 0.0, 4.7, 4.6, 4.6]}, {"step": "HfCl2* → HfCl* + Cl*", "rev-vdW-DF2": [1.06, 1.35, -1.1, 1.4, 3.1], "r²SCAN+rVV10": [1.22, 1.5, -2.7, 0.1, 2.0], "optB88-vdW": [1.03, 1.35, -1.1, 1.4, 3.1], "RPBE": [0.99, 1.22, 0.3, 2.6, 4.2], "bonds_at_the_saddle": "Hf–Cl 3.23 Å", "log10_prefactor": 13.3}, {"step": "SiH2I2* → SiH2I* + I*, with no saddle by assumption", "times": "6", "note": "Many starts of SiH2I2* fell apart as they relaxed on the learned potential PET-MAD, so the simulation lets it split and rejoin with no saddle, beside any path that has one. DFT didn't test that.", "reaction_energy_eV": {"rev-vdW-DF2": -0.4, "r²SCAN+rVV10": -0.48, "optB88-vdW": -0.36, "RPBE": -0.45}}, {"step": "SiH2I* → SiH2* + I*", "times": "6", "rev-vdW-DF2": [-0.23, 0.0, 12.4, 12.4, 12.4], "r²SCAN+rVV10": [-0.27, 0.0, 12.4, 12.4, 12.4], "optB88-vdW": [-0.26, 0.0, 12.5, 12.5, 12.5], "RPBE": [-0.3, 0.0, 12.4, 12.4, 12.4], "bonds_at_the_saddle": "Si–I 3.03 Å", "log10_prefactor": 12.5}, {"step": "HfCl* → Hf* + Cl*", "rev-vdW-DF2": [0.97, 1.15, 0.5, 2.6, 4.1], "r²SCAN+rVV10": [1.14, 1.3, -1.2, 1.2, 2.9], "optB88-vdW": [0.94, 1.16, 0.4, 2.5, 4.0], "RPBE": [0.93, 1.25, -0.6, 1.7, 3.4], "bonds_at_the_saddle": "Hf–Cl 3.28 Å", "log10_prefactor": 12.7}, {"step": "SiH2* → SiH* + H*", "times": "6", "rev-vdW-DF2": [0.29, 0.57, 7.9, 8.9, 9.6], "r²SCAN+rVV10": [0.37, 0.62, 7.4, 8.5, 9.2], "optB88-vdW": [0.31, 0.6, 7.6, 8.6, 9.3], "RPBE": [0.38, 0.58, 7.8, 8.8, 9.5], "bonds_at_the_saddle": "Si–H 2.15 Å", "log10_prefactor": 13.9}, {"step": "SiH* → Si* + H*", "times": "6", "rev-vdW-DF2": [-0.11, 0.29, 10.8, 11.2, 11.5], "r²SCAN+rVV10": [-0.16, 0.29, 10.7, 11.1, 11.5], "optB88-vdW": [-0.02, 0.39, 9.7, 10.3, 10.8], "RPBE": [-0.07, 0.35, 10.1, 10.7, 11.1], "bonds_at_the_saddle": "Si–H 1.92 Å", "log10_prefactor": 13.7}, {"step": "2 H* → H2*", "times": "6", "rev-vdW-DF2": [0.09, 0.67, 6.5, 7.7, 8.6], "r²SCAN+rVV10": [0.1, 0.71, 6.1, 7.4, 8.3], "optB88-vdW": [0.05, 0.66, 6.6, 7.8, 8.6], "RPBE": [-0.03, 0.62, 7.1, 8.2, 9.0], "bonds_at_the_saddle": "H–H 1.29 Å", "log10_prefactor": 13.6}, {"step": "H2* → H2(g)", "times": "6", "rev-vdW-DF2": [0.38, 0.38, 11.0, 11.6, 11.9], "r²SCAN+rVV10": [0.44, 0.44, 10.4, 11.1, 11.5], "optB88-vdW": [0.37, 0.37, 11.2, 11.7, 12.1], "RPBE": [0.18, 0.18, 13.0, 13.1, 13.1], "log10_prefactor": 14.9}, {"step": "Hf* → Hf(s)", "reaction_energy_eV": {"rev-vdW-DF2": -1.46, "r²SCAN+rVV10": -1.71, "optB88-vdW": -1.49, "RPBE": -1.51}}, {"step": "1/2 Hf(s) + Si* → 1/2 HfSi2(s)", "times": "2", "reaction_energy_eV": {"rev-vdW-DF2": -0.97, "r²SCAN+rVV10": -1.07, "optB88-vdW": -0.96, "RPBE": -0.96}}, {"step": "HfSi2(s) → HfSi(s) + Si*", "reaction_energy_eV": {"rev-vdW-DF2": 0.21, "r²SCAN+rVV10": 0.19, "optB88-vdW": 0.21, "RPBE": 0.19}}, {"step": "Si* + I* → SiI*", "times": "3", "rev-vdW-DF2": [0.34, 0.44, 7.6, 8.4, 9.0], "r²SCAN+rVV10": [0.46, 0.54, 6.5, 7.5, 8.2], "optB88-vdW": [0.33, 0.45, 7.5, 8.3, 8.9], "RPBE": [0.41, 0.52, 6.8, 7.7, 8.4], "bonds_at_the_saddle": "Si–I 3.13 Å", "log10_prefactor": 12.3}, {"step": "SiI* + I* → SiI2*", "times": "3", "rev-vdW-DF2": [0.08, 0.22, 10.5, 10.9, 11.2], "r²SCAN+rVV10": [0.08, 0.28, 9.9, 10.4, 10.7], "optB88-vdW": [0.12, 0.25, 10.2, 10.7, 11.0], "RPBE": [0.14, 0.35, 9.1, 9.8, 10.2], "bonds_at_the_saddle": "I–Si 3.33 Å", "log10_prefactor": 12.8}, {"step": "SiI2* + 2 I* → SiI4*, with no saddle by assumption", "times": "3", "note": "Many starts of SiI4* fell apart as they relaxed on the learned potential PET-MAD, so the simulation lets it split and rejoin with no saddle, beside any path that has one. DFT didn't test that.", "reaction_energy_eV": {"rev-vdW-DF2": 0.78, "r²SCAN+rVV10": 0.99, "optB88-vdW": 0.88, "RPBE": 1.4}}, {"step": "SiI4* → SiI4(g)", "times": "3", "rev-vdW-DF2": [3.47, 3.47, -19.9, -13.6, -9.3], "r²SCAN+rVV10": [3.29, 3.29, -18.0, -12.1, -7.9], "optB88-vdW": [3.5, 3.5, -20.2, -13.9, -9.4], "RPBE": [1.34, 1.34, 2.8, 5.1, 6.7], "log10_prefactor": 16.9}]}]}, "competing_reactions": {"fastest_steps_of_each_reactant_and_ligand": {"HfCl4*": [{"step": "HfCl4* → HfCl3* + Cl*", "values": "as above"}, {"step": "HfCl4* + Si* → HfCl3* + SiCl*", "rev-vdW-DF2": [0.54, -3.3, -0.5, 1.4], "r²SCAN+rVV10": [0.65, 1.63, -4.8, -1.8, 0.3], "optB88-vdW": [0.49, 1.49, -3.3, -0.6, 1.4], "RPBE": [0.34, 1.53, -3.7, -0.9, 1.1], "bonds_at_the_saddle": "Hf–Cl 3.77 Å, Cl–Si 2.15 Å", "log10_prefactor": 12.5}, {"step": "HfCl4* + SiI3* → HfCl3* + SiClI3*", "rev-vdW-DF2": [0.72, 1.73, -5.9, -2.7, -0.5], "r²SCAN+rVV10": [0.82, 1.79, -6.6, -3.3, -0.9], "optB88-vdW": [0.82, 1.85, -7.2, -3.8, -1.4], "RPBE": [0.92, 2.0, -8.8, -5.1, -2.5], "bonds_at_the_saddle": "Hf–Cl 3.76 Å, Cl–Si 2.30 Å", "log10_prefactor": 12.5}, {"step": "HfCl4* → HfCl4(g)", "rev-vdW-DF2": [2.69, 2.69, -10.3, -5.5, -2.2], "r²SCAN+rVV10": [2.87, 2.87, -12.2, -7.1, -3.5], "optB88-vdW": [2.71, 2.71, -10.5, -5.6, -2.3], "RPBE": [1.09, 1.09, 6.8, 8.6, 9.8], "log10_prefactor": 18.2}], "SiH2I2*": [{"step": "SiH2I2* → SiH2I* + I*", "note": "Its lowest proposed path had no saddle. Any further barrier is the height of a pose on that path over the lowest one.", "rev-vdW-DF2": [-0.4, 0.0, 13.0, 13.1, 13.1], "r²SCAN+rVV10": [-0.48, 0.0, 13.0, 13.1, 13.1], "optB88-vdW": [-0.36, 0.0, 13.0, 13.1, 13.1], "RPBE": [-0.45, 0.0, 13.0, 13.1, 13.1], "log10_prefactor": 13.1}, {"step": "SiH2I2* → SiHI2* + H*", "rev-vdW-DF2": [-0.12, 0.51, 7.3, 8.1, 8.7], "r²SCAN+rVV10": [-0.08, 0.46, 7.8, 8.6, 9.1], "optB88-vdW": [-0.04, 0.68, 5.5, 6.6, 7.4], "RPBE": [0.0, 0.46, 7.9, 8.6, 9.1], "bonds_at_the_saddle": "Si–H 2.03 Å", "log10_prefactor": 12.6}, {"step": "SiH2I2* → SiH2I2(g)", "rev-vdW-DF2": [2.4, 2.4, -8.7, -4.4, -1.4], "r²SCAN+rVV10": [2.38, 2.38, -8.4, -4.2, -1.2], "optB88-vdW": [2.47, 2.47, -9.5, -5.0, -1.9], "RPBE": [1.2, 1.2, 4.1, 6.1, 7.6], "log10_prefactor": 16.7}]}, "the_precursor_alone": {"about": "One dose and purge of the precursor on the clean face at 400 °C, in rev-vdW-DF2's simulation.", "gases_given_off_less_taken_up_per_nm2": {"HfCl4(g)": -1.1}, "left_on_each_nm2": {"Cl*": 0.98, "HfCl3*": 0.97, "HfCl4*": 0.098, "Si*": 0.06}, "one_of_its_routes": "HfCl4(g) → HfCl3* + Cl*", "steps": [{"step": "HfCl4(g) → HfCl4*", "values": "as above"}, {"step": "HfCl4* → HfCl3* + Cl*", "values": "as above"}]}, "by_thermodynamics": {"about": "Each reactant's most favourable overall reaction by itself or with the film, whatever its rate, among the calculated solids and this network's gases, by rev-vdW-DF2's free energy at 300 °C.", "HfCl4": "none", "SiH2I2": {"reaction": "2 HfSi(s) + SiH2I2(g) → 3/2 HfSi2(s) + 1/2 HfI4(g) + H2(g)", "electronic energy, and free energy at 200, 300 and 400 °C with each gas at 1 bar, in eV": {"rev-vdW-DF2": [-0.69, -0.93, -0.97, -1.02], "r²SCAN+rVV10": [-0.55, -0.79, -0.83, -0.88], "optB88-vdW": [-0.67, -0.91, -0.95, -1.0], "RPBE": [-0.5, -0.74, -0.78, -0.83]}, "agreement": "The functionals agree on the sign at 300 °C, where they differ by up to 0.19 eV, or 22% of its mean size."}}, "decomposition_in_the_gas": {"method": "Single points in Gaussian bases in our DFT code, on PBE0-D3(BJ) structures, for the single steps that a search with the learned potential OrbMol-v2 found likeliest. Saddles have transition-state theory's rates, and bonds that break without one a ceiling, from rejoining at every collision. The rates are for 10 Pa of the vapour in 100 Pa of N2, and are forward ones alone, so less is lost where the products rejoin. Surfaces, chains and routes of several steps aren't counted, and can be far faster. Against 5 measured rates of silanes' and aluminium alkyls' eliminations at high pressure, the rates were off by a mean factor of 18.1 in ωB97M-V, 19.8 in PBE0-D3(BJ) and 86.0 in r²SCAN-D4. As free-energy barriers, in ωB97M-V, 8 differences between them of over 0.2 eV (0.68 on average) were 29% off, and 100% had the right sign. So ωB97M-V missed our pass mark (tenfold, with differences under 50% off and 85% right in sign). No transition metal's rate was checked, nor the slowing at low pressure. These rates aren't in the simulation.", "HfCl4": {"fastest_at_400_°C": "HfCl4 → HfCl3 + Cl", "log10 of a ceiling on the calculated channels' forward rate per second at 200, 300 and 400 °C": {"ωB97M-V": [-38.3, -28.7, -22.1], "PBE0-D3(BJ)": [-37.9, -28.4, -21.9], "r²SCAN-D4": [-38.5, -28.9, -22.3], "ωB97M(2)": [-38.2, -28.6, -22.1], "CCSD(T)": [-38.0, -28.5, -22.0]}}, "SiH2I2": {"fastest_at_400_°C": "SiH2I2 → SiHI + HI", "log10 of the calculated channels' forward rate per second at 200, 300 and 400 °C": {"ωB97M-V": [-13.2, -8.7, -5.7], "PBE0-D3(BJ)": [-14.2, -9.5, -6.2], "r²SCAN-D4": [-14.1, -9.3, -6.1], "ωB97M(2)": [-13.8, -9.3, -6.1], "CCSD(T)": [-13.5, -9.0, -5.8]}}}}, "simulated_growth": {"about": "Simulated every 25 °C. Growth is the metal's atoms a nm² in the last cycle, and counts from 0.15. It's unlimited, as in chemical vapour deposition, if it's over 30 or if a dose of the precursor by itself still deposits over a quarter as much after 200 to 1,900 s of it, on the shared steps, which lack any traps or routes that this cycle's add. That deposit may then still be changing, by tenfold or more. What one reactant deposits otherwise is named at about that share, and etching is a net loss of the metal. Such rates assume an endless supply of gas. Self-limited growth needn't be saturated, since the cycle may clear the residues that stop a reactant by itself. A window is where growth is self-limited, the metal's share of the deposit is within 9 at.% of the film's, the precursor doesn't go on depositing with its residues, and no foreign solid is named. One is named only if it's favoured at the end of every dose (in unlimited growth, of the precursor's), among the elements and the incomplete set of compounds, nearly all binary, that were calculated. The face also has to hold over one atom a nm² of each of its foreign elements, even if only in whole ligands, so a solid may be favoured within a window too. Of several, the one that gains most for each of its atoms is named, though another may be more stable. All four functionals put every checked deposition from a halide, a carbonyl or RuO4 too far uphill, by about half of its enthalpy's mean size, so a lack of growth, or etching, may be false even where they agree.", "rev-vdW-DF2": {"outcomes": {"50 to 650 °C": "no growth of HfSi"}, "°C": [100, 150, 200, 250, 300, 350, 400], "Hf in a cycle": [0, 0, 0, 0, 0, 0, 0], "Si in a cycle": [0, 0, 0, 0, 0, 0, 0], "Hf from the precursor alone": [0, 0, 0, 0, 0, 0, 0], "at_400_°C_where_the_cycles_give_no_growth": {"left_on_each_nm2": {"Si*": 15, "HfCl3*": 1.7, "Cl*": 0.088}, "most_limiting_step": "HfCl4* → HfCl4(g), in the dose and purge of SiH2I2. Its barrier on the bare face is 2.69 eV. Made ten times faster both ways, it raises the growth a few cycles later from 0.00064 to 0.0058, the most of 2 tried that pile up no residue. Over the last 20 of 200 more cycles the mean growth is 0.0026 with that haste, and 0.0011 without."}}, "r²SCAN+rVV10": {"outcomes": {"50 to 650 °C": "no growth of HfSi"}, "°C": [100, 150, 200, 250, 300, 350, 400], "Hf in a cycle": [0, 0, 0, 0, 0, 0, 0], "Si in a cycle": [0, 0, 0, 0, 0, 0, 0], "Hf from the precursor alone": [0, 0, 0, 0, 0, 0, 0], "at_400_°C_where_the_cycles_give_no_growth": {"left_on_each_nm2": {"Si*": 15, "HfCl3*": 1.4, "Cl*": 0.81, "HfCl4*": 0.19}}}, "optB88-vdW": {"outcomes": {"50 to 650 °C": "no growth of HfSi"}, "°C": [100, 150, 200, 250, 300, 350, 400], "Hf in a cycle": [0, 0, 0, 0, 0, 0, 0], "Si in a cycle": [0, 0, 0, 0, 0, 0, 0], "Hf from the precursor alone": [0, 0, 0, 0, 0, 0, 0], "at_400_°C_where_the_cycles_give_no_growth": {"left_on_each_nm2": {"Si*": 15, "HfCl3*": 1.9, "Cl*": 0.074}, "most_limiting_step": "HfCl4* → HfCl4(g), in the dose and purge of SiH2I2. Its barrier on the bare face is 2.71 eV. Made ten times faster both ways, it raises the growth a few cycles later from 0.00077 to 0.0063, the most of 2 tried that pile up no residue. Over the last 20 of 200 more cycles the mean growth is 0.0029 with that haste, and 0.0012 without."}}, "RPBE": {"outcomes": {"50 to 650 °C": "no growth of HfSi"}, "°C": [100, 150, 200, 250, 300, 350, 400], "Hf in a cycle": [0, 0, 0, 0, 0, 0, 0], "Si in a cycle": [0, 0, 0, 0, 0, 0, 0], "Hf from the precursor alone": [0, 0, 0, 0, 0, 0, 0], "at_400_°C_where_the_cycles_give_no_growth": {"left_on_each_nm2": {"Si*": 15, "Cl*": 0.69}, "most_limiting_step": "None was found within a few cycles, but making SiH2I2* → SiHI2* + H* ten times faster both ways helps later. Over the last 20 of 200 more cycles the mean growth is 2.9e-07 with that haste, and 4e-08 without. No other step was followed so long."}}, "rev-vdW-DF2, if every adsorbate crowds every other": {"50 °C": "no growth of HfSi, with solid HfI3 favoured", "75 to 650 °C": "no growth of HfSi"}, "rev-vdW-DF2, if a metal atom can join or leave the film with one halogen, as at a kink": {"50 to 550 °C": "no growth of HfSi", "575 to 650 °C": "self-limited growth, off the film's composition"}}, "one_simulated_cycle": {"about": "Cycle 100 of rev-vdW-DF2's simulation at 400 °C, on each nm². Only the largest amounts are given.", "doses": [{"dose": "HfCl4", "gases_given_off_less_taken_up": {"HfCl4(g)": -0.16}, "left_after_its_purge": {"Si*": 15, "HfCl3*": 1.8, "Cl*": 0.21}, "change_in_solids": {}}, {"dose": "SiH2I2", "gases_given_off_less_taken_up": {"HfCl4(g)": 0.16, "SiH2I2(g)": -0.0072, "H2(g)": 0.0072}, "left_after_its_purge": {"Si*": 15, "HfCl3*": 1.7, "Cl*": 0.088}, "change_in_solids": {}}], "atoms_still_piling_up_in_each_cycle": {"Cl": 0.0075}}, "simulated_window_up_to_400_°C": {"rev-vdW-DF2": "none", "r²SCAN+rVV10": "none", "optB88-vdW": "none", "RPBE": "none", "agreement": "No functional has one.", "rev-vdW-DF2, if every adsorbate crowds every other": "none", "rev-vdW-DF2, if the steps whose tops weren't found have no barrier": "none", "rev-vdW-DF2, if a metal atom can join or leave the film with one halogen, as at a kink": "none"}}